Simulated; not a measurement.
{"formula": "Sr2Ge2Si", "space_group": "C2/m", "property": "electric field gradients and quadrupole couplings", "method": {"name": "r²SCAN", "program": "dft", "known_error": "In our tests on 74 crystals, 83 quadrupole couplings of various elements lay typically 10% from the measured ones, and within 25% four times in five, though small ones can be far off."}, "notes": ["The gradients are for atoms at rest. Vzz is the tensor's principal value of largest size. A coupling is the size of eQVzz/h, for the isotope's tabulated quadrupole moment Q (Stone, IAEA, INDC(NDS)-0833, 2021). A site's number counts its element's sites in the structure's order."], "caution": "Some of these results are doubtful; see the notes after them.", "values": {"sites": {"Sr1": {"Vzz_1e21_V_per_m2": 3.7, "asymmetry": 0.32, "isotope": "87Sr", "quadrupole_coupling_size_MHz": 27.3, "highest_NQR_line_MHz": 4.51}, "Sr2": {"Vzz_1e21_V_per_m2": 2.43, "asymmetry": 0.39, "isotope": "87Sr", "quadrupole_coupling_size_MHz": 17.9, "highest_NQR_line_MHz": 2.95}, "Ge1": {"Vzz_1e21_V_per_m2": 8.5, "asymmetry": 0.99, "isotope": "73Ge", "quadrupole_coupling_size_MHz": 40.3, "highest_NQR_line_MHz": 6.15}, "Ge2": {"Vzz_1e21_V_per_m2": -12.1, "asymmetry": 0.84, "Vzz_axis": "along b", "isotope": "73Ge", "quadrupole_coupling_size_MHz": 57.4, "highest_NQR_line_MHz": 8.99}, "Si": {"Vzz_1e21_V_per_m2": -3.69, "asymmetry": 0.85}}}, "structure": {"cell": {"a": 11.973, "b": 4.509, "c": 10.625, "beta": 114.36}, "sites": [["Sr", "4i", 0.1076, 0, 0.4088], ["Sr", "4i", 0.2803, 0, 0.8474], ["Ge", "4i", 0.0613, 0, 0.9293], ["Ge", "4i", 0.3956, 0, 0.3818], ["Si", "4i", 0.4707, 0, 0.1985]], "relaxed_in": "r²SCAN", "starting_structure": "a calculated one from the Alexandria database"}, "ground_state": {"method": "r²SCAN", "program": "dft", "energy_above_hull_meV_per_atom": 55, "magnetic_order": "none"}, "notes_on_the_results": {"notes": ["By Löwdin's projections, Ge1's p orbital along the axis of Vzz holds 0.83 electrons, and the two across it 1.00 each on average; Ge2's p orbital along the axis of Vzz holds 1.18 electrons, and the two across it 0.90 each on average. These counts move charge from anions to cations, so they compare only between sites with like neighbours, and to about 0.03 electron. In our tests such counts followed large changes of a gradient, but not always those of about 10%.", "At Sr1, Sr2 and Si, a coarser mesh of k-points may change the gradient by up to a quarter, or by 0.04 × 10²¹ V/m² where it is small.", "Where the asymmetry is near 1, Vzz's sign and axis say little."]}, "run_times": {"this_property": ["r²SCAN single point with electric field gradients, 2 runs (10 atoms): 20 s (810 k-points) and 32 s (1,512 k-points) on 16 vCPUs (AMD EPYC).", "r²SCAN single point (10 atoms, 400 k-points): 16 s on 16 vCPUs (AMD EPYC).", "Together these used 18 vCPU-minutes."]}}